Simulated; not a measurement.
{"formula": "Y4Ga2O9", "space_group": "Pbcn", "property": "refractive index and optical absorption", "method": {"name": "r²SCAN by independent particles, moved to HSE06's gap, without excitons, local fields, phonons or spin–orbit coupling", "program": "dft", "known_error": "In our tests on 54 crystals with direct gaps over 1.2 eV, it missed the refractive index measured below the gap by 3% on average, while Abbe numbers were about a quarter too high, and absorption near the edge was often only half the measured."}, "notes": ["The remaining notes are on the crystal's structure and ground state.", "The gap in r²SCAN is typically 20 to 30% too narrow, by our tests."], "caution": "The crystal's structure or ground state is in some doubt; see the notes after the results.", "values": {"refractive_index_at_long_wavelengths": 1.87, "electronic_permittivity": 3.49, "refractive_index_at_589_nm": 1.9, "refractive_index_at_589_nm_by_polarisation": {"along a": 1.87, "along b": 1.91, "along c": 1.91}, "birefringence_at_long_wavelengths": 0.037, "birefringence_at_589_nm": 0.039, "abbe_number": 45, "onset_of_direct_absorption_at_1_per_μm_eV": 5.27, "onset_above_band_gap_eV": 0.06, "onset_of_direct_absorption_at_10_per_μm_eV": 6.38, "direct_absorption_at_589_nm_per_μm": 0, "efficiency_of_an_ideal_solar_cell_0.5_μm_thick_by_direct_absorption_percent": 0.0}, "structure": {"cell": {"a": 12.75, "b": 5.965, "c": 10.764}, "sites": [["Y", "8d", 0.0226, 0.2451, 0.0772], ["Y", "8d", 0.1231, 0.2466, 0.7126], ["Ga", "8d", 0.2418, 0.4498, 0.4652], ["O", "4c", 0, 0.4551, 0.25], ["O", "8d", 0.0316, 0.0987, 0.8744], ["O", "8d", 0.107, 0.4294, 0.5264], ["O", "8d", 0.1818, 0.0642, 0.1092], ["O", "8d", 0.2451, 0.3008, 0.8655]], "relaxed_in": "r²SCAN", "starting_structure": "a calculated one from the Alexandria database"}, "ground_state": {"method": "r²SCAN", "program": "dft", "energy_above_hull_meV_per_atom": 59, "magnetic_order": "none"}, "notes_on_the_results": {"notes": ["Every transition is moved up by 1.03 eV, which makes the least direct gap 5.21 eV, as in HSE06. That is also its band gap.", "The transition across r²SCAN's least direct gap, at Γ, is allowed: its Kane energy 2|p|²/m is 2.07 eV, as a mean over polarisations (3.4 along a, 0.00 along b and 2.8 along c). That is summed over the 3 transitions within about 0.03 eV of the lowest.", "Some polarisation reaches 1 per μm at 5.24 eV, and at 5.50 eV all of them do, a spread of 0.26 eV. By axis, it is first reached at 5.24 eV along a, 5.50 eV along b and 5.25 eV along c.", "Up to 12 eV, the mean ε₂, smoothed by 0.1 eV, has a peak of 4.9 at 9.9 eV.", "The onsets share the error of HSE06's gap. In our tests on crystals other than halides to which it gave 4 to 6 eV, HSE06 missed 14 measured band gaps by 0.4 eV on average, nearly always too narrow, and 28 edges of absorption by as much, either way.", "The remaining notes are on the crystal's structure and ground state.", "Another structure of this formula, one from the Materials Project in space group P2_1/c, lies 29 meV per atom below the crystal."]}, "run_times": {"this_property": ["HSE06 single point with band energies (60 atoms, 8 k-points, bands at 6 k-points): 56 s on 32 vCPUs (Intel Xeon).", "r²SCAN single point with independent-particle optics (60 atoms, 24 k-points, 12-point k-mesh for the optics, 504 bands, k·p interpolation between the k-points): 81 s on 16 vCPUs (AMD EPYC).", "r²SCAN single point with independent-particle optics (60 atoms, 24 k-points, 1 k-point for the optics, 182 empty bands): 44 s on 16 vCPUs (AMD EPYC).", "Together these used 63 vCPU-minutes."]}}